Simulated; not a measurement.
{"formula": "ScCm2TaO7", "space_group": "Imma", "property": "refractive index and optical absorption", "method": {"name": "r²SCAN by independent particles, moved to HSE06's gap, without excitons, local fields, phonons or spin–orbit coupling", "program": "dft", "known_error": "We have no test on magnets, and in our tests on 54 other crystals with direct gaps over 1.2 eV, it missed the refractive index measured below the gap by 3% on average."}, "notes": ["In a magnet one shift for all transitions is crude, and those within an ion's own shell, which colour many such crystals, are missing. If p, d or f levels of Cm form a band edge, spin–orbit coupling mixes them, which can brighten a weak or forbidden transition, though not one that parity forbids, and can shrink the spread between polarisations. r²SCAN misplaces the f levels of Cm, so the transitions from or to them are unreliable.", "Spin–orbit coupling, which is left out, narrows the band gap by an estimated 0.35 eV, and may move the onsets by as much.", "The onsets share the error of HSE06's gap. We have no test on such magnets, and in our tests on four magnetic dioxides of actinides HSE06 missed the measured gap by 0.3 eV on average.", "Coordinates of k are in the reciprocal axes of the conventional cell.", "The remaining notes are on the crystal's structure and ground state.", "Nearly all the compounds of Cm from which the hull is built are copies of like elements' compounds, so a missing competing phase is likelier than usual.", "In a wide-gap oxide of Ti, V, Nb, Ta, Mo or W, the gap in r²SCAN is typically 0 to 15% below the measured edge of absorption, by our tests.", "With spin–orbit coupling a gap in r²SCAN is usually too narrow, so it needn't be nearer the real one than the gap without.", "r²SCAN can choose the wrong magnetic order, or give one to a crystal that really has none."], "caution": "Some of these results are doubtful; see the notes after them.", "values": {"refractive_index_at_long_wavelengths": 2.11, "electronic_permittivity": 4.43, "refractive_index_at_589_nm": 2.15, "refractive_index_at_589_nm_by_polarisation": {"along a": 2.17, "along b": 2.12, "along c": 2.15}, "birefringence_at_long_wavelengths": 0.046, "birefringence_at_589_nm": 0.051, "abbe_number": 35, "onset_of_direct_absorption_at_1_per_μm_eV": 4.6, "onset_above_band_gap_eV": 0.29, "onset_of_direct_absorption_at_10_per_μm_eV": 5.34, "direct_absorption_at_589_nm_per_μm": 0, "efficiency_of_an_ideal_solar_cell_0.5_μm_thick_by_direct_absorption_percent": 0.0}, "structure": {"cell": {"a": 7.402, "b": 7.503, "c": 10.527}, "sites": [["Sc", "4c", 0.25, 0.25, 0.25], ["Cm", "4a", 0, 0, 0], ["Cm", "4d", 0.25, 0.25, 0.75], ["Ta", "4b", 0, 0, 0.5], ["O", "4e", 0, 0.25, 0.1554], ["O", "4e", 0, 0.25, 0.5646], ["O", "4e", 0, 0.25, 0.8717], ["O", "16j", 0.1967, 0.034, 0.3752]], "relaxed_in": "r²SCAN", "starting_structure": "a guess, made by putting other elements into another crystal's structure, with its cell estimated from like compounds, by learned potentials and a fit to DFT's volumes"}, "ground_state": {"method": "r²SCAN", "program": "dft", "energy_above_hull_meV_per_atom": 11, "magnetic_order": "antiferromagnetic"}, "notes_on_the_results": {"notes": ["Every transition is moved up by 1.31 eV, which makes the least direct gap 4.45 eV, as in HSE06. The band gap in HSE06 is 4.31 eV, and without phonons nothing is absorbed between the two.", "The transition across r²SCAN's least direct gap, at the zone-boundary point k = (0.5, 0.5, 0), is weak: its Kane energy 2|p|²/m is 0.10 eV, as a mean over polarisations (0.03 along a, 0.06 along b and 0.22 along c). The first transition at that point whose mean Kane energy is 1 eV or more lies 2.56 eV higher.", "Some polarisation reaches 1 per μm at 4.49 eV, and at 4.76 eV all of them do, a spread of 0.27 eV. By axis, it is first reached at 4.72 eV along a, 4.71 eV along b and 4.49 eV along c. In between, the strongest absorption falls back to 1.5 per μm, at 4.72 eV.", "Up to 11 eV, the mean ε₂, smoothed by 0.1 eV, has peaks of 6.1 at 7.4 eV and 5.0 at 9.9 eV.", "The order of its spins splits polarisations that the given structure makes alike, so the spread of the onsets is unsure, and the birefringence may owe something to that order."]}, "run_times": {"this_property": ["HSE06 single point with band energies (22 atoms, 16 k-points, bands at 4 k-points, spin-polarised): 4.2 min on 16 vCPUs (Intel Xeon).", "r²SCAN single point with independent-particle optics, 2 runs (22 atoms, 5×5×5 k-mesh, spin-polarised): 1.7 min (1 k-point for the optics, 103 empty bands) and 28 min (132 empty bands, k·p interpolation between the k-points) on 16 vCPUs (Intel Xeon).", "Together these used 9.1 vCPU-hours."]}}